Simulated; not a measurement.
{"formula": "AgAlSi2O6", "space_group": "C2/c", "property": "core-level binding energy in X-ray photoemission", "of": {"line": "O 1s"}, "method": {"name": "HSE06 without the valence electrons' spin–orbit coupling, with a core electron taken out of one atom in a supercell of 60 atoms, and the valence electrons relaxed (ΔSCF)", "program": "dft", "known_error": "In our tests without moments, this calculation in HSE06 missed 25 measured lines of B to Ti by 0.45 eV on average, mostly on the low side."}, "notes": ["The hole leaves the supercell charged. The DFT code adds 0.82 eV for its periodic images, with the electrons' permittivity of 2.7 to 2.8 that it gives in r²SCAN.", "Counted from the valence band's top, an energy tells as much of that top as of the atom's charge, and a spectrum that is counted from the Fermi level would lie higher.", "The sites of O are numbered as the structure lists them, and a value without a site is the mean over its atoms.", "The energies are the calculation's own, with no measured line to set their scale. In the supercell, the DFT code's search for a lower state of the electrons was off. Satellites, vibrations and surfaces are left out.", "The remaining notes are on the crystal's structure and ground state.", "r²SCAN puts Cu's and Ag's filled d levels too high, so such a compound's gap is typically 0.8 to 1.5 eV too narrow, and can close."], "structure": {"cell": {"a": 9.943, "b": 10.891, "c": 5.254, "beta": 113.27}, "sites": [["Ag", "4e", 0, 0.093, 0.25], ["Al", "4e", 0, 0.7737, 0.25], ["Si", "8f", 0.2013, 0.4184, 0.1791], ["O", "8f", 0.0925, 0.3061, 0.0517], ["O", "8f", 0.1272, 0.125, 0.7018], ["O", "8f", 0.1775, 0.4773, 0.4426]], "relaxed_in": "r²SCAN", "starting_structure": "a calculated one from the Alexandria database"}, "values": {"binding_energy_from_the_valence_band_top_eV": 528.72, "binding_energy_from_the_valence_band_top_by_site_eV": {"O1": 528.34, "O2": 528.72, "O3": 529.11}, "counted_from": "the valence band's top"}, "ground_state": {"method": "r²SCAN", "program": "dft", "energy_above_hull_meV_per_atom": 45, "magnetic_order": "none"}, "notes_on_the_results": {"notes": ["The same calculation in plain r²SCAN gives a mean of 530.31 eV. Part of that difference is the core's own, and alike in all of the element's crystals."]}, "run_times": {"this_property": ["HSE06 single point (20 atoms, 18 k-points): 14 s on 16 vCPUs (Intel Xeon).", "r²SCAN DFPT permittivity and Born charges with their ground state (20 atoms, 80 k-points, further k-points of its own for the field's response): 33 s on 16 vCPUs (Intel Xeon).", "pydefect, image-charge correction: 2 s on 4 vCPUs (AMD EPYC).", "HSE06 ΔSCF core-level binding energy from a ground state and a spin-polarised core-hole run, 3 runs (60 atoms, 6 k-points): 15 to 19 min each on 16 vCPUs, summing to 49 min.", "r²SCAN single point (20 atoms, 18 k-points): 5 s on 4 vCPUs (AMD EPYC).", "r²SCAN ΔSCF core-level binding energy from a ground state and a spin-polarised core-hole run, 3 runs (60 atoms, 6 k-points): 45 to 68 s each on 16 vCPUs, summing to 2.6 min.", "Together these used 14 vCPU-hours."]}}